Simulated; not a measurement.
{"title": "Co-reactant's ligand exchange, on α-cristobalite SiO₂(101) with 4.9 single silanols per nm²: first VCl₄ binds at O–H and loses Cl as HCl; and in this step H₂O replaces the grafted group's Cl with OH, releasing HCl, helped by one H₂O from the gas, which passes the proton on", "sort": "co-reactant's ligand exchange", "process": "Steps of this sort occur in a co-reactant's half-cycle of atomic layer deposition. These molecules and this surface are one of many combinations that were calculated for comparison, and need not be a working process.", "equation": "O–VCl₃* + H₂O + H₂O → O–VCl₂(OH)* + HCl + H₂O", "notation": "A star marks what is bound to the surface. The atoms before a grafted atom count the surface's hydrogens that its ligands have taken, and it may be bonded to more. Energies from the gas include the helping molecule's own adsorption.", "surface": "α-cristobalite SiO₂(101) with 4.9 single silanols per nm², carrying the product of O–H* + VCl₄ → O–VCl₃* + HCl. Its V atom is bonded to one O and one OH of the face's own", "molecules": ["VCl₄, vanadium tetrachloride", "H₂O, water", "HCl, hydrogen chloride"], "series": [{"series": "on α-cristobalite SiO₂(101) with 4.9 single silanols per nm²: first MCl₄ binds at O–H and loses Cl as HCl; and in this step H₂O replaces the grafted group's Cl with OH, releasing HCl, helped by one H₂O from the gas, which passes the proton on", "what_changes": "the central atom M", "here": "V"}, {"series": "on α-cristobalite SiO₂(101) with 4.9 single silanols per nm²: first VL₄ binds at O–H and loses L as HL; and in this step H₂O replaces the grafted group's L with OH, releasing HL, helped by one H₂O from the gas, which passes the proton on", "what_changes": "the ligand L", "here": "Cl"}, {"series": "on α-cristobalite SiO₂(101) with 4.9 single silanols per nm²: first a precursor of V binds at O–H and loses Cl as HCl; and in this step H₂O replaces the grafted group's Cl with OH, releasing HCl, helped by one H₂O from the gas, which passes the proton on", "what_changes": "the rest of the precursor", "here": "VCl₄"}, {"series": "on α-cristobalite SiO₂(101) with 4.9 single silanols per nm²: first VCl₄ binds at O–H and loses Cl as HCl; and in this step H₂O replaces the grafted group's Cl with OH, releasing HCl, with or without a helper, whose own adsorption counts in energies from the gas", "what_changes": "the helping molecule", "here": "one H₂O from the gas, which passes the proton on"}], "method": {"slab": "The slab was cut from the bulk crystal, with two sheets of tetrahedra. Its lowest layers are held at the bulk's places, and their cut bonds are capped with H. Its top was annealed with the learned potential PET-MAD-S 1.6, and r²SCAN+rVV10 then chose among several forms. The cell has r²SCAN+rVV10's own lattice constants. For this record DFT relaxed all but the 40 held atoms of the slab's 115 (VSi₃₂H₁₅O₆₄Cl₃), in a periodic cell of 12.86 by 12.86 Å at 99° (1.63 nm²) that is 25 Å high.", "dft": "Plane-wave PAW DFT in our DFT code, with a cutoff of 540 eV (around which the plane waves fade out), the Γ point alone, Gaussian smearing of 0.01 eV and a dipole correction. Each gas is one molecule in a box, at the same cutoff. Structures were converged on r²SCAN+rVV10's own forces, to 0.03 eV/Å unless a doubt says otherwise, by our optimiser, in which a learned potential only chooses the next point. Each energy is then a single point with a search for lower electronic states, magnetic ones included. The values in HSE06-D3(BJ), rev-vdW-DF2 and RPBE are such single points on r²SCAN+rVV10's structures, and not those methods' own minima or saddles. RPBE has no dispersion term, so can put a state that dispersion binds, as it does a large adsorbed molecule, far too high.", "search": "Paths were searched with the potential PET-MAD (PET-MAD-S 1.6, learned from r²SCAN without spin), with D3(BJ) added. From 3 choices of reacting atoms it relaxed 224 poses with the bonds half made, tried to climb from 33 of them to saddles, and drove the bonds from 20 other starts, and found 36 paths, repeats included. A second learned potential made 172 further searches for saddles and relaxed 200 poses of the adsorbed gas. The path that is given began as the second potential's proposal. 7 of the lowest paths were then tried in DFT. The record gives one that runs downhill from the gas if there is one, and otherwise the lowest, preferring those without side reactions. Each saddle has a negative curvature in DFT, and was followed down on both sides. A lower path, or another reaction altogether, may exist. Any barrier between the gas and the path's start wasn't searched for in DFT.", "clusters": "A value “on a cluster” is the slab's in HSE06-D3(BJ), plus the named method's less HSE06-D3(BJ)'s on H9Cl3O4SiV, which is cut from each structure around the reacting atoms, with H on its 4 cut bonds. A gas is its own cluster. Those runs are our DFT code's, all-electron and scalar-relativistic, with the functionals in x2c-TZVPPall with added diffuse functions, and with no counterpoise correction. CCSD(T) is on restricted Hartree–Fock orbitals, with a frozen core and frozen natural orbitals, in x2c-TZVPPall, and MP2 adds the step to x2c-QZVPPall with diffuse functions, without extrapolating. Whatever the cluster leaves out, such as most of a molecule's binding by dispersion, stays the hybrid's. As a test of the cut, the change from r²SCAN+rVV10 to HSE06-D3(BJ) in the barrier differs by 0.01 eV between cluster and slab, or 1% of that value.", "zero_point_terms": "They are harmonic, from the vibrations of 13 atoms at and around the reacting bonds, with all the others held. Each is for r²SCAN+rVV10's own states, and needn't suit a method whose value is between others.", "warnings": "The optimiser's points go through the program's interface for dynamics, which can warn of a trajectory's energy whenever the search jumps to an unrelated structure. A real change of electronic state at a given structure shows against its single point, and is then listed as a doubt."}, "known_errors": ["This sort of step missed our check against measurements. Against 4 measured apparent activation energies, of silanes with silica's OH and of water with Al–CH₃, with zero-point terms added, r²SCAN+rVV10 was off by 0.27 eV on average (31% of their mean size), and too low in 2. On the same structures the error was 0.26 eV (30%) in HSE06-D3(BJ), 0.28 eV (33%) in rev-vdW-DF2, 0.48 eV (56%) in RPBE. Of 5 differences over 0.3 eV between those cases, r²SCAN+rVV10 had the right sign in 3, and was off by 0.45 eV (55%) on average. One reference was measured in supercritical CO₂, and one is our slope through two measured rates. No barrier of a metal precursor, or on a nitride, was checked. As a rough test of energies, one molecule's ligand exchanges in r²SCAN+rVV10 released this share of a whole cycle's measured heat, which includes the film's condensation: 72% for Al₂O₃.", "In 97 random steps of this kind, searched with one potential, a second search with twice the tries found a path more than 0.1 eV lower, or one with no barrier, in 16, where barriers averaged 0.9 eV. Three slower ones hadn't ended, and neither search can find a mechanism that wasn't among its routes.", "On our structures, mostly of non-metals, VASP's single points repeated 133 of r²SCAN+rVV10's barriers to 0.008 eV on average (1% of their mean size), and 159 reaction energies to 0.012 eV (1%). A finer k-mesh moved such values by under 0.01 eV on average (under 1%), and by 0.17 eV at most.", "Energies are electronic ones, extrapolated to no smearing, with no zero-point, thermal or entropy terms and no spin–orbit coupling. They hold for this slab and coverage, and the slab's size wasn't varied for this case."], "reacting_bonds": {"site_and_mechanism": "at the grafted V, with H₂O passing the proton on", "bonds_to_form": ["H117–O119", "H120–Cl113", "V112–O116"], "bonds_to_break": ["O119–H120", "O116–H117"], "bonds_free_to_break_or_stay": ["V112–Cl113"]}, "outcome": "One saddle was found on the path. The path's largest rise is from the path's start to the products apart.", "values": [{"quantity": "barrier", "definition": "The energy of the saddle less that of the path's start.", "eV": {"r²SCAN+rVV10": 0.86, "CCSD(T) on a cluster": 1.04, "HSE06-D3(BJ)": 0.94, "rev-vdW-DF2": 0.78, "RPBE": 0.82, "ωB97M-V on a cluster": 1.02}, "agreement": "The slab's 3 methods with dispersion span 0.16 eV, or 19% of r²SCAN+rVV10's value.", "zero_point_term_to_add_eV": {"r²SCAN+rVV10": -0.14}}, {"quantity": "saddle's energy from the gas", "definition": "The energy of the saddle less that of the reactants apart. It's negative where the saddle lies below the gas's level.", "eV": {"r²SCAN+rVV10": -0.76, "CCSD(T) on a cluster": -0.48, "HSE06-D3(BJ)": -0.65, "rev-vdW-DF2": -0.69, "RPBE": -0.1, "ωB97M-V on a cluster": -0.53}, "agreement": "The slab's 3 methods with dispersion agree on the sign, and span 0.11 eV, or 14% of r²SCAN+rVV10's value. RPBE, without dispersion, has the same sign as r²SCAN+rVV10.", "zero_point_term_to_add_eV": {"r²SCAN+rVV10": 0.07}}, {"quantity": "reverse barrier", "definition": "The energy of the saddle less that of the path's end.", "eV": {"r²SCAN+rVV10": 0.01, "CCSD(T) on a cluster": 0.09, "HSE06-D3(BJ)": 0.03, "rev-vdW-DF2": 0.02, "RPBE": 0.05, "ωB97M-V on a cluster": 0.08}, "agreement": "The slab's 3 methods with dispersion span 0.02 eV.", "zero_point_term_to_add_eV": {"r²SCAN+rVV10": -0.03}}, {"quantity": "largest rise", "definition": "Each method's own largest rise from one state to a later one, between the reactants and the products, among the states that it calculated. In r²SCAN+rVV10 it's from the path's start to the products apart.", "eV": {"r²SCAN+rVV10": 1.66, "CCSD(T) on a cluster": 1.51, "HSE06-D3(BJ)": 1.65, "rev-vdW-DF2": 1.5, "RPBE": 0.87, "ωB97M-V on a cluster": 1.54}, "agreement": "The slab's 3 methods with dispersion span 0.16 eV, or 10% of r²SCAN+rVV10's value.", "zero_point_term_to_add_eV": {"r²SCAN+rVV10": -0.26}}, {"quantity": "adsorption energy", "definition": "The energy of the path's start less that of the reactants apart. It's negative where the gas binds. The value includes a change of the surface's own, in which O105–V112 parted. Only places near the reacting sites were searched.", "eV": {"r²SCAN+rVV10": -1.62, "CCSD(T) on a cluster": -1.52, "HSE06-D3(BJ)": -1.58, "rev-vdW-DF2": -1.46, "RPBE": -0.92, "ωB97M-V on a cluster": -1.55}, "agreement": "The slab's 3 methods with dispersion agree on the sign, and span 0.16 eV, or 10% of r²SCAN+rVV10's value. RPBE, without dispersion, has the same sign as r²SCAN+rVV10.", "zero_point_term_to_add_eV": {"r²SCAN+rVV10": 0.21}}, {"quantity": "reaction energy", "definition": "The energy of the products apart less that of the reactants apart. It's negative where the step releases energy. The surface after was relaxed from this path's end, and may not be in its lowest form.", "eV": {"r²SCAN+rVV10": 0.04, "CCSD(T) on a cluster": -0.01, "HSE06-D3(BJ)": 0.06, "rev-vdW-DF2": 0.04, "RPBE": -0.05, "ωB97M-V on a cluster": -0.01}, "agreement": "The slab's 3 methods with dispersion agree on the sign, and span 0.02 eV. RPBE, without dispersion, has the opposite sign to r²SCAN+rVV10.", "zero_point_term_to_add_eV": {"r²SCAN+rVV10": -0.05}}, {"quantity": "reaction energy before anything leaves", "definition": "The energy of the path's end less that of the reactants apart.", "eV": {"r²SCAN+rVV10": -0.76, "CCSD(T) on a cluster": -0.58, "HSE06-D3(BJ)": -0.67, "rev-vdW-DF2": -0.7, "RPBE": -0.15, "ωB97M-V on a cluster": -0.62}, "agreement": "The slab's 3 methods with dispersion agree on the sign, and span 0.09 eV, or 12% of r²SCAN+rVV10's value. RPBE, without dispersion, has the same sign as r²SCAN+rVV10.", "zero_point_term_to_add_eV": {"r²SCAN+rVV10": 0.1}}, {"quantity": "desorption energy of what leaves", "definition": "The energy of the products apart less that of the path's end. It includes the surface's relaxation afterwards, and no barrier to it was searched for.", "eV": {"r²SCAN+rVV10": 0.8, "CCSD(T) on a cluster": 0.56, "HSE06-D3(BJ)": 0.74, "rev-vdW-DF2": 0.74, "RPBE": 0.1, "ωB97M-V on a cluster": 0.6}, "agreement": "The slab's 3 methods with dispersion agree on the sign, and span 0.06 eV, or 8% of r²SCAN+rVV10's value. RPBE, without dispersion, has the same sign as r²SCAN+rVV10.", "zero_point_term_to_add_eV": {"r²SCAN+rVV10": -0.15}}], "rate_constants": {"about": "log₁₀ of rates in s⁻¹ over one saddle at one site, by harmonic transition-state theory. Each takes its method's energies, and r²SCAN+rVV10's quantum vibrations of the atoms that the zero-point terms cover, with those under 50 cm⁻¹ raised to that. The spread is that of the methods with dispersion. It isn't the whole error, since tunnelling, other paths, anharmonic motion and the other atoms' entropy are left out. None is given where a barrier is too low for the theory, or from a molecule that the method binds by under 3kT. They haven't been checked against measurements, and aren't rates of growth or etching.", "tables": [{"of": "From the path's start over the saddle. The molecule can desorb instead, so this doesn't rank gases by how readily they react. The products lie above this saddle, so the whole step can be far slower.", "rates": [{"celsius": 100, "log10_per_second": {"r²SCAN+rVV10": 2.5, "CCSD(T) on a cluster": 0.1, "HSE06-D3(BJ)": 1.5, "rev-vdW-DF2": 3.7, "RPBE": 3.1, "ωB97M-V on a cluster": 0.4}, "spread_in_decades": 3.6}, {"celsius": 200, "log10_per_second": {"r²SCAN+rVV10": 4.5, "CCSD(T) on a cluster": 2.6, "HSE06-D3(BJ)": 3.7, "rev-vdW-DF2": 5.4, "RPBE": 5.0, "ωB97M-V on a cluster": 2.8}, "spread_in_decades": 2.8}, {"celsius": 300, "log10_per_second": {"r²SCAN+rVV10": 5.8, "CCSD(T) on a cluster": 4.3, "HSE06-D3(BJ)": 5.2, "rev-vdW-DF2": 6.6, "RPBE": 6.2, "ωB97M-V on a cluster": 4.5}, "spread_in_decades": 2.3}, {"celsius": 400, "log10_per_second": {"r²SCAN+rVV10": 6.8, "CCSD(T) on a cluster": 5.4, "HSE06-D3(BJ)": 6.2, "rev-vdW-DF2": 7.4, "RPBE": 7.1, "ωB97M-V on a cluster": 5.6}, "spread_in_decades": 2.0}]}, {"of": "Backwards from the path's end over the saddle. The molecule can desorb instead, so this doesn't rank gases by how readily they react.", "rates": [{"celsius": 100, "log10_per_second": {"r²SCAN+rVV10": null, "CCSD(T) on a cluster": 11.4, "HSE06-D3(BJ)": null, "rev-vdW-DF2": null, "RPBE": null, "ωB97M-V on a cluster": 11.5}}, {"celsius": 200, "log10_per_second": {"r²SCAN+rVV10": null, "CCSD(T) on a cluster": 11.6, "HSE06-D3(BJ)": null, "rev-vdW-DF2": null, "RPBE": null, "ωB97M-V on a cluster": 11.7}}, {"celsius": 300, "log10_per_second": {"r²SCAN+rVV10": null, "CCSD(T) on a cluster": 11.7, "HSE06-D3(BJ)": null, "rev-vdW-DF2": null, "RPBE": null, "ωB97M-V on a cluster": 11.7}}, {"celsius": 400, "log10_per_second": {"r²SCAN+rVV10": null, "CCSD(T) on a cluster": 11.7, "HSE06-D3(BJ)": null, "rev-vdW-DF2": null, "RPBE": null, "ωB97M-V on a cluster": 11.8}}]}]}, "notes": ["A separate search over sites and conformers found no product of this equation alone that lies more than 0.05 eV below this path's."], "states": {"about": "All of these are r²SCAN+rVV10's, unless a key names another method. An atom's number is its place in the cell, and a bonded neighbour is any atom within about 1.3 times the sum of the covalent radii, which at a saddle can be a mere contact. Energies count from the surface before the step, with any arriving gas far away. An imaginary wavenumber is from DFT's curvature along a direction that the optimiser's model gave, so its size is a lower limit. Stiff vibrations are the harmonic ones above 1300 cm⁻¹, of the atoms around the reacting bonds alone. Atoms' moments are Hirshfeld's. A slab's gap and edges are those of the whole thin slab at its k-points, surface states and underside included, so they aren't the material's own. Where a molecule has no bound empty level, its LUMO is a state of its box. The dipole is the whole cell's, and is positive where its positive end is on top.", "in_order": [{"state": "the surface before the step", "is": "a minimum", "lengths_Å": {"V112–Cl113": 2.2}, "stiff_vibrations_per_cm": [3626], "bonded_neighbours_Å": {"V112": "O98 1.73, O105 2.26, Cl114 2.19, Cl113 2.20, Cl115 2.22", "Cl113": "V112 2.20"}, "bader_charges_e": {"V112": 2.0, "Cl113": -0.53}, "moments_muB": {"cell": 1.0, "V112": 0.94}, "gap_eV": {"r²SCAN+rVV10": 1.06, "HSE06-D3(BJ)": 2.99}, "band_edges_from_the_vacuum_eV": {"r²SCAN+rVV10": {"highest_filled": -6.65, "lowest_empty": -5.59}, "HSE06-D3(BJ)": {"highest_filled": -8.03, "lowest_empty": -5.03}}, "dipole_e_Å": -0.52}, {"state": "the first arriving gas", "is": "a molecule of H₂O", "lengths_Å": {"O116–H117": 0.96}, "stiff_vibrations_per_cm": [1642, 3811, 3913], "bonded_neighbours_Å": {"O116": "H117 0.96, H118 0.96", "H117": "O116 0.96"}, "bader_charges_e": {"O116": -1.13, "H117": 0.57}, "homo_lumo_gap_eV": {"r²SCAN+rVV10": 7.22, "HSE06-D3(BJ)": 7.97}}, {"state": "the second arriving gas", "is": "a molecule of H₂O", "lengths_Å": {"O119–H120": 0.96}, "stiff_vibrations_per_cm": [1642, 3811, 3913], "bonded_neighbours_Å": {"O119": "H120 0.96, H121 0.96", "H120": "O119 0.96"}, "bader_charges_e": {"O119": -1.13, "H120": 0.57}, "homo_lumo_gap_eV": {"r²SCAN+rVV10": 7.22, "HSE06-D3(BJ)": 7.97}}, {"state": "the path's start", "is": "a minimum", "energy_eV": -1.62, "lengths_Å": {"H117–O119": 1.79, "H120–Cl113": 3.49, "V112–O116": 2.07, "O119–H120": 0.97, "O116–H117": 0.98, "V112–Cl113": 2.2}, "stiff_vibrations_per_cm": [1608, 1664, 3350, 3415, 3634, 3814, 3850], "bonded_neighbours_Å": {"V112": "O98 1.73, O116 2.07, Cl113 2.20, Cl115 2.21, Cl114 2.24", "Cl113": "V112 2.20", "O116": "H117 0.98, H118 0.98, V112 2.07", "H117": "O116 0.98", "O119": "H121 0.96, H120 0.97", "H120": "O119 0.97"}, "bader_charges_e": {"V112": 2.02, "Cl113": -0.53, "O116": -1.24, "H117": 0.64, "O119": -1.2, "H120": 0.62, "sum over the atoms from the gas": 0.08}, "moments_muB": {"cell": 1.0, "V112": 0.95}, "gap_eV": {"r²SCAN+rVV10": 1.13, "HSE06-D3(BJ)": 3.09}, "dipole_e_Å": -0.27, "other_bonds_since_the_reactants": "O105–V112 parted"}, {"state": "the saddle", "is": "a saddle", "energy_eV": -0.76, "lengths_Å": {"H117–O119": 1.02, "H120–Cl113": 1.44, "V112–O116": 1.84, "O119–H120": 1.38, "O116–H117": 1.52, "V112–Cl113": 2.58}, "angles_deg": {"H120–O119–H117": 89, "O116–H117–O119": 159, "O119–H120–Cl113": 162, "V112–Cl113–H120": 94, "H117–O116–V112": 124, "Cl113–V112–O116": 84}, "imaginary_wavenumber_per_cm": 160, "stiff_vibrations_per_cm": [1376, 1601, 2702, 3710, 3723, 3806], "bonded_neighbours_Å": {"V112": "O98 1.72, O116 1.84, Cl114 2.18, Cl115 2.25, Cl113 2.58", "Cl113": "H120 1.44, V112 2.58", "O116": "H118 0.97, V112 1.84", "H117": "O119 1.02", "O119": "H121 0.96, H117 1.02", "H120": "Cl113 1.44"}, "bader_charges_e": {"V112": 2.04, "Cl113": -0.49, "O116": -1.16, "H117": 0.66, "O119": -1.18, "H120": 0.49}, "moments_muB": {"cell": 1.0, "V112": 0.96}, "gap_eV": {"r²SCAN+rVV10": 1.23, "HSE06-D3(BJ)": 3.22}, "dipole_e_Å": 0.08, "other_bonds_since_the_reactants": "O105–V112 parted"}, {"state": "the path's end", "is": "a minimum", "energy_eV": -0.76, "lengths_Å": {"H117–O119": 1.0, "H120–Cl113": 1.35, "V112–O116": 1.82, "O119–H120": 1.63, "O116–H117": 1.65, "V112–Cl113": 2.68}, "stiff_vibrations_per_cm": [1598, 2100, 3155, 3733, 3743, 3823], "bonded_neighbours_Å": {"V112": "O98 1.73, O116 1.82, Cl114 2.18, Cl115 2.23, Cl113 2.68", "Cl113": "H120 1.35, V112 2.68", "O116": "H118 0.97, V112 1.82", "H117": "O119 1.00", "O119": "H121 0.96, H117 1.00", "H120": "Cl113 1.35"}, "bader_charges_e": {"V112": 2.04, "Cl113": -0.41, "O116": -1.14, "H117": 0.65, "O119": -1.19, "H120": 0.43}, "moments_muB": {"cell": 1.0, "V112": 0.96}, "gap_eV": {"r²SCAN+rVV10": 1.21, "HSE06-D3(BJ)": 3.22}, "dipole_e_Å": 0.11, "other_bonds_since_the_reactants": "O105–V112 parted"}, {"state": "the surface after the step", "is": "a minimum", "lengths_Å": {"V112–O116": 1.82}, "stiff_vibrations_per_cm": [3751, 3766], "bonded_neighbours_Å": {"V112": "O98 1.73, O116 1.82, O105 2.25, Cl114 2.20, Cl115 2.22", "O116": "H118 0.97, V112 1.82"}, "bader_charges_e": {"V112": 2.06, "O116": -1.13}, "moments_muB": {"cell": 1.0, "V112": 0.95}, "gap_eV": {"r²SCAN+rVV10": 1.19, "HSE06-D3(BJ)": 3.21}, "band_edges_from_the_vacuum_eV": {"r²SCAN+rVV10": {"highest_filled": -6.51, "lowest_empty": -5.32}, "HSE06-D3(BJ)": {"highest_filled": -7.95, "lowest_empty": -4.74}}, "dipole_e_Å": -0.32}, {"state": "the first leaving gas", "is": "a molecule of HCl", "lengths_Å": {"H120–Cl113": 1.28}, "stiff_vibrations_per_cm": [2972], "bonded_neighbours_Å": {"Cl113": "H120 1.28", "H120": "Cl113 1.28"}, "bader_charges_e": {"Cl113": -0.29, "H120": 0.29}, "homo_lumo_gap_eV": {"r²SCAN+rVV10": 7.77, "HSE06-D3(BJ)": 8.29}}, {"state": "the second leaving gas", "is": "a molecule of H₂O", "lengths_Å": {"H117–O119": 0.96}, "stiff_vibrations_per_cm": [1641, 3811, 3913], "bonded_neighbours_Å": {"H117": "O119 0.96", "O119": "H121 0.96, H117 0.96"}, "bader_charges_e": {"H117": 0.57, "O119": -1.13}, "homo_lumo_gap_eV": {"r²SCAN+rVV10": 7.22, "HSE06-D3(BJ)": 7.97}}]}, "structures": {"about": "Positions in Å of the reacting groups and the atoms that hold them, with the vacuum along +z. The slab is periodic in its plane, so two bonded atoms may be printed a cell apart. The minima and saddles are r²SCAN+rVV10's.", "the path's start": "O98 1.22 11.17 13.79; V112 1.24 11.21 15.51; Cl113 0.53 9.48 16.67; Cl114 -0.71 12.28 15.79; Cl115 2.44 12.86 16.38; O116 3.03 10.18 15.48; H117 2.96 9.23 15.23; H118 3.77 10.61 15.00; O119 2.71 7.46 15.19; H120 2.02 7.13 14.57; H121 2.33 7.34 16.07", "the saddle": "O98 1.32 11.21 13.84; V112 1.50 11.15 15.55; Cl113 0.36 8.84 15.45; Cl114 -0.16 11.74 16.84; Cl115 2.66 13.04 15.91; O116 2.93 10.20 16.19; H117 3.10 8.70 16.01; H118 3.72 10.76 16.25; O119 2.92 7.76 15.66; H120 1.59 8.11 15.46; H121 2.98 7.14 16.39", "the path's end": "O98 1.33 11.19 13.84; V112 1.38 11.17 15.56; Cl113 0.11 8.83 15.32; Cl114 -0.37 11.77 16.70; Cl115 2.59 12.99 15.99; O116 2.64 10.11 16.36; H117 2.89 8.53 15.98; H118 3.41 10.63 16.64; O119 2.80 7.69 15.45; H120 1.24 8.11 15.22; H121 2.84 6.95 16.07"}, "run_times": ["search for the lowest product with the learned potential PET-MAD and D3(BJ), 2 runs (117 to 121 atoms): 331 to 369 s each on 16 vCPUs (AMD EPYC, Intel Xeon).", "first guesses at the step's saddles with the learned potential PET-MAD and D3(BJ), 2 runs (117 to 121 atoms): 291 to 344 s each on 16 vCPUs (AMD EPYC, Intel Xeon).", "relaxations with a learned potential, and not DFT, 3 runs (115 to 121 atoms): 25 to 46 s each on one shared H100.", "checks of the proposed structures with the learned potential PET-MAD and D3(BJ), 3 runs (117 to 121 atoms): 31 to 317 s each on 8 vCPUs (Intel Xeon).", "r²SCAN+rVV10 relaxation in our DFT code, with the learned potential PET-MAD choosing the steps, 16 runs (112 to 121 atoms): 32 to 850 s each on 16 vCPUs (AMD EPYC, Intel Xeon).", "r²SCAN+rVV10 single point in our DFT code, with a search for lower electronic states, 19 runs (112 to 121 atoms): 43 to 484 s each on 16 vCPUs (AMD EPYC, Intel Xeon, Intel Xeon 6975P-C, Intel Xeon Platinum 8259CL, Intel Xeon Platinum 8488C).", "r²SCAN+rVV10 relaxation of a molecule in our DFT code, with the learned potential PET-MAD choosing the steps, 4 runs (2 to 5 atoms): 12 to 296 s each on 8 vCPUs (AMD EPYC, Intel Xeon).", "r²SCAN+rVV10 single point of a molecule in our DFT code, with a search for lower electronic states, 4 runs (2 to 5 atoms): 15 to 210 s each on 8 vCPUs (AMD EPYC, Intel Xeon).", "search for the step's paths with the learned potential PET-MAD and D3(BJ) (121 atoms): 5,871 s on 16 vCPUs (AMD EPYC).", "searches for saddles and their ends with a learned potential, and not DFT, 3 runs (121 atoms): 61 to 449 s each on one shared H100.", "turning groups about their bonds, with no energies: 3 s on 4 vCPUs (Intel Xeon).", "r²SCAN+rVV10 search for saddles and their ends in our DFT code, with the learned potential PET-MAD choosing the steps (121 atoms): 2,844 s on 16 vCPUs (AMD EPYC).", "rev-vdW-DF2 single point of a molecule in our DFT code, with a search for lower electronic states, 3 runs (2 to 3 atoms): 11 to 18 s each on 8 vCPUs (AMD EPYC, AMD EPYC 9755).", "RPBE single point of a molecule in our DFT code, with a search for lower electronic states, 3 runs (2 to 3 atoms): 6 to 9 s each on 8 vCPUs (AMD EPYC).", "HSE06-D3(BJ) single point of a molecule in our DFT code, with a search for lower electronic states, 3 runs (2 to 3 atoms): 12 to 15 s each on 8 vCPUs (AMD EPYC, AMD EPYC 9755).", "rev-vdW-DF2 single point in our DFT code, with a search for lower electronic states (115 atoms): 298 s on 16 vCPUs (Intel Xeon).", "RPBE single point in our DFT code, with a search for lower electronic states (115 atoms): 111 s on 16 vCPUs (Intel Xeon).", "HSE06-D3(BJ) single point in our DFT code, with a search for lower electronic states (115 atoms): 23 s on one H100.", "rev-vdW-DF2 single points on 4 structures in our DFT code, with a search for lower electronic states (121 atoms): 369 s on 16 vCPUs (Intel Xeon).", "RPBE single points on 4 structures in our DFT code, with a search for lower electronic states (121 atoms): 504 s on 16 vCPUs (Intel Xeon).", "HSE06-D3(BJ) single points on 4 structures in our DFT code, with a search for lower electronic states (121 atoms): 1,422 s on 16 vCPUs (Intel Xeon 6975P-C).", "r²SCAN+rVV10 force constants by finite differences in our DFT code, 5 runs (115 to 121 atoms): 802 to 2,516 s each on 16 vCPUs (AMD EPYC, Intel Xeon, Intel Xeon 6975P-C).", "r²SCAN+rVV10 force constants by finite differences in our DFT code, 3 runs (2 to 3 atoms): 27 to 46 s each on 8 vCPUs (AMD EPYC).", "single points of a molecule or a capped cluster in HSE06-D3(BJ), ωB97M-V, r²SCAN+rVV10, in a triple-zeta basis, in our DFT code, 8 runs (2 to 18 atoms): 4 to 140 s each on 8 vCPUs (AMD EPYC, AMD EPYC 9755).", "CCSD(T) of a molecule or a capped cluster in a triple-zeta basis, with MP2 in a quadruple-zeta one, in our DFT code, 2 runs (12 to 13 atoms): 514 to 1,692 s each on 16 vCPUs (AMD EPYC, Intel Xeon).", "CCSD(T) of a molecule or a capped cluster in a triple-zeta basis, with MP2 in a quadruple-zeta one, in our DFT code, 3 runs (2 to 3 atoms): 4 s each on 8 vCPUs (AMD EPYC, AMD EPYC 9755).", "CCSD(T) of a molecule or a capped cluster in a triple-zeta basis, with MP2 in a quadruple-zeta one, in our DFT code, 3 runs (18 atoms): 723 to 904 s each on 32 vCPUs (AMD EPYC)."]}